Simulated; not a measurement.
{"formula": "CePd2Al3", "space_group": "P6/mmm", "property": "orbital make-up of the electronic states", "method": {"name": "r²SCAN, with Löwdin's projections of the states", "program": "our DFT code", "known_error": "In our tests on 61 crystals, our DFT code and VASP agreed within 0.05 eV on a centre and 1 point on a share nine times in ten, but another choice of orbitals often changes a share by 10 to 60% of itself, and typically moves a centre by 0.1 eV, or by 0.3 for an early metal's d and 0.7 for a metal's p."}, "notes": ["Our DFT code projects the states on free atoms' orbitals, made orthogonal by Löwdin's method, and our own script averages over energy, so counts and shares are approximate.", "A shell's centre is the mean energy of the middle 80% of its filled states, over all its element's atoms, and its marks are the means around their 10% and 90% points. Its count includes its share of the bonds, so a formally empty shell has one too.", "Energies are from the Fermi level, and states are counted down to −12 eV, or −17 for Ce 5d and Al 3p. A shell may have gaps between its marks, so its centre is a mean and needn't be a level. Weight in a distant band can pull a mark far out, and the centre too.", "Densities of states are of both spins, and are converged to about 5%, except beside narrow peaks and in dips. Those at the Fermi level are averaged over about 0.1 eV, so beside a steep edge they take in its tail.", "The rest of the states lies in shells that aren't named, such as most elements' outer s, or in no orbital, as between the atoms. Most metals' empty p shells aren't projected on, so their neighbours' counts and shares take in part of that weight.", "The d shell of Ce is wide enough to take in part of the neighbours' states, so its weight in the filled states and at the Fermi level can be too high.", "These states are calculated without spin–orbit coupling, which would split Ce 4f.", "The remaining notes are on the crystal's structure and ground state.", "r²SCAN leaves the 4f electron of trivalent Ce at the Fermi level, which can make an insulator a metal. A partly filled 4f shell has several states in r²SCAN, and a calculation can end in one that is up to 0.1 eV per atom above the lowest.", "r²SCAN can give a metal moments that are too large, or that the real one lacks, and can choose the wrong order."], "caution": "The crystal's structure or ground state is in some doubt; see the notes after the results.", "values": {"filled_shells": {"Ce 5d": {"electrons_per_atom": 2.3, "centre_eV": -2.19, "lower_mark_eV": -5.8, "upper_mark_eV": -0.3}, "Ce 4f": {"electrons_per_atom": 1.1, "centre_eV": -0.35, "lower_mark_eV": -2.0, "upper_mark_eV": -0.1}, "Pd 4d": {"electrons_per_atom": 9.3, "centre_eV": -3.64, "lower_mark_eV": -5.0, "upper_mark_eV": -2.1}, "Al 3p": {"electrons_per_atom": 2.2, "centre_eV": -3.09, "lower_mark_eV": -7.0, "upper_mark_eV": -0.5}}, "states_at_the_fermi_level_per_eV_per_atom": 0.59, "mean_states_per_eV_per_atom_in_ranges_from_the_fermi_level": {"−1.5 to 0 eV": 0.65, "−0.3 to 0 eV": 0.76, "0 to 0.3 eV": 0.51, "0 to 1.5 eV": 1.23}, "shares_at_the_fermi_level_percent": {"Ce 4f": 37, "Al 3p": 29, "Ce 5d": 17, "Pd 4d": 10, "the rest": 7}, "states_at_the_fermi_level_per_eV_per_atom_of_its_element": {"Ce 5d": 0.6, "Ce 4f": 1.3, "Pd 4d": 0.18, "Al 3p": 0.34}}, "structure": {"cell": {"a": 5.443, "c": 4.237}, "sites": [["Ce", "1a", 0, 0, 0], ["Pd", "2c", "1/3", "2/3", 0], ["Al", "3g", 0.5, 0, 0.5]], "relaxed_in": "r²SCAN", "starting_structure": "a measured one from the Crystallography Open Database"}, "ground_state": {"method": "r²SCAN", "program": "our DFT code", "energy_above_hull_meV_per_atom": 0, "magnetic_order": "antiferromagnetic"}, "notes_on_the_results": {"notes": ["Within 1.5 eV of the Fermi level the density of states, per eV and atom and averaged over about 0.1 eV, is highest (3.79) at the upper end of that range. Within 1.5 eV of the Fermi level it is lowest (0.42) at the lower end of that range.", "The remaining notes are on the crystal's structure and ground state.", "One compound that might be among its lowest competing phases, CePdAl (from the Materials Project, space group Pmmn, with 42 atoms in its primitive cell), went uncalculated, so the energy above the hull may be too low."]}, "run_times": {"this_property": ["Our DFT code, r²SCAN single point with density of states, 2 runs (12 atoms, 14×14×14 k-mesh for the density of states, spin-polarised): 75 s (8×8×8 k-mesh) and 3.1 min (12×12×12 k-mesh) on 16 vCPUs (AMD EPYC)."]}}